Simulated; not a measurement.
{"series": "the reactions of one O vacancy (at O207, a vacancy of O) in a stack of Al₂O₃ on Al₀.₂₅Ga₀.₇₅N(0001), by the reagent", "what_changes": "the reagent", "about": "These values are gathered from the members' own records, and the series may have further members that aren't given here. A pair of members is compared in the methods that have both. The methods disagree on it if two put it in opposite orders, each by more than any stated margin, and it's otherwise too close to tell if one is within that margin. Signs are counted likewise. A percentage is null where the mean size is within the margin. Agreement between methods doesn't show that they're right.", "quantities": [{"quantity": "the barrier from the start, in eV", "methods_and_checks": [{"for": ["H that leaves", "a proton that strips its H"], "about": "Plane-wave PAW DFT, with waves that fade out about a cutoff of 510 eV and end at 561, the one k-point (¼, ¼, ¼) and 0.01 eV of Gaussian smearing. A learned potential proposed each route, and r²SCAN and HSE06 each relaxed its ends and its elastic band, unless a member's note says otherwise. The other hybrids are single points on HSE06's path, and the other functionals on r²SCAN's. Each member has its own lowest route, so the partner atoms can differ, as well as what the series changes. A route has a start and an end. Each is this route's own local minimum, with the reactants or the products side by side, and their lowest form can lie well under it. Against 10 measured activation energies of H₂'s reaction with dangling bonds and of the H's loss, with zero-point terms, HSE06 was 0.35 eV off on average (16% of their size). That missed our marks, but beat predicting no change between like cases. The others' mean misses were: HISS 0.36 eV (17%), r²SCAN 0.39 eV (18%). At the Si and Ge of a channel, its barriers counted from H₂ in the gas were on average 0.33 eV too low (21%), and its energies to free an H atom 0.48 eV too high (18%). Some of the measured barriers count from H₂ dissolved in the oxide, which could move that first error by 0.1 eV (6%) either way. Those are all in Si, SiGe, SiC or SiO₂, and no other material's, passivant's or step's energy was checked. On Al₂O₃ on Al₀.₂₅Ga₀.₇₅N(0001): The disorder of so small a cell leaves a built-in field of about 0.6 V/nm in the film, in HSE06, which shifts its levels with depth. The Al₂O₃ has partly ordered, following the crystal, with its O in five planes, so it is no true glass, though its band edges are taken as the glass's."}, {"for": ["H₂"], "about": "Plane-wave PAW DFT, with waves that fade out about a cutoff of 510 eV and end at 561, the one k-point (¼, ¼, ¼) and 0.01 eV of Gaussian smearing. A learned potential proposed each route, and r²SCAN and HSE06 each relaxed its ends and its elastic band, unless a member's note says otherwise. The other hybrids are single points on HSE06's path, and the other functionals on r²SCAN's. Each member has its own lowest route, so the partner atoms can differ, as well as what the series changes. A route has a start and an end. Each is this route's own local minimum, with the reactants or the products side by side, and their lowest form can lie well under it. A site alone was relaxed once from the clean stack's structure, with no search for lower forms. Against 10 measured activation energies of H₂'s reaction with dangling bonds and of the H's loss, with zero-point terms, HSE06 was 0.35 eV off on average (16% of their size). That missed our marks, but beat predicting no change between like cases. The others' mean misses were: HISS 0.36 eV (17%), r²SCAN 0.39 eV (18%). At the Si and Ge of a channel, its barriers counted from H₂ in the gas were on average 0.33 eV too low (21%), and its energies to free an H atom 0.48 eV too high (18%). Some of the measured barriers count from H₂ dissolved in the oxide, which could move that first error by 0.1 eV (6%) either way. Those are all in Si, SiGe, SiC or SiO₂, and no other material's, passivant's or step's energy was checked. On Al₂O₃ on Al₀.₂₅Ga₀.₇₅N(0001): The disorder of so small a cell leaves a built-in field of about 0.6 V/nm in the film, in HSE06, which shifts its levels with depth. The Al₂O₃ has partly ordered, following the crystal, with its O in five planes, so it is no true glass, though its band edges are taken as the glass's."}], "members": [{"member": "H that leaves", "note": "The step is H in the O vacancy → the vacancy + H on a nearby anion, in a cell of charge +1.", "HSE06": 2.39, "HISS": 2.71, "r²SCAN": 2.44}, {"member": "H₂", "note": "The step is the O vacancy + H₂ → 2 H on its cations. In HSE06 the program warned that an end may lie above its minimum, which would make the barrier from it too low. In HSE06 the path passes a well of at least 0.21 eV, so it is more than one step, and only one of its tops was climbed. In HSE06 the path dips at least 0.21 eV under its start on that side of the top, so the barrier from that dip is higher. In r²SCAN another route's end, with the products placed otherwise, lies 0.07 eV under this one's, so the barrier from there is that much higher.", "HSE06": 0.52, "HISS": 0.5, "r²SCAN": 0.72, "r²SCAN+rVV10": 0.72, "RPBE": 0.79}, {"member": "a proton that strips its H", "note": "The step is H in the O vacancy + H on a nearby anion → the vacancy + H₂, in a cell of charge +2. The two paths differ in whether Al231–O284 and Al283–O284 change, so some of the functionals' spread may come from that.", "HSE06": 1.22, "HISS": 1.35, "r²SCAN": 1.04}], "agreement": {"margin": 0.05, "all methods": {"on_each_member's_sign": {"agree": 3, "disagree": 0}, "on_each_pair's_order": {"agree": 3, "disagree": 0}}, "HISS against HSE06": {"on_each_member's_sign": {"agree": 3, "disagree": 0}, "on_each_pair's_order": {"agree": 3, "disagree": 0}, "mean_difference": 0.143, "mean_absolute_difference_as_percent_of_the_mean_size": 11.4, "mean_absolute_difference_in_changes_between_members_as_percent_of_their_mean_size": 18.2}, "r²SCAN against HSE06": {"on_each_member's_sign": {"agree": 3, "disagree": 0}, "on_each_pair's_order": {"agree": 3, "disagree": 0}, "mean_difference": 0.0233, "mean_absolute_difference_as_percent_of_the_mean_size": 10.4, "mean_absolute_difference_in_changes_between_members_as_percent_of_their_mean_size": 20.3}}}, {"quantity": "the reverse barrier, in eV", "methods_and_checks": [{"for": ["H that leaves", "a proton that strips its H"], "about": "Plane-wave PAW DFT, with waves that fade out about a cutoff of 510 eV and end at 561, the one k-point (¼, ¼, ¼) and 0.01 eV of Gaussian smearing. A learned potential proposed each route, and r²SCAN and HSE06 each relaxed its ends and its elastic band, unless a member's note says otherwise. The other hybrids are single points on HSE06's path, and the other functionals on r²SCAN's. Each member has its own lowest route, so the partner atoms can differ, as well as what the series changes. A route has a start and an end. Each is this route's own local minimum, with the reactants or the products side by side, and their lowest form can lie well under it. Against 10 measured activation energies of H₂'s reaction with dangling bonds and of the H's loss, with zero-point terms, HSE06 was 0.35 eV off on average (16% of their size). That missed our marks, but beat predicting no change between like cases. The others' mean misses were: HISS 0.36 eV (17%), r²SCAN 0.39 eV (18%). At the Si and Ge of a channel, its barriers counted from H₂ in the gas were on average 0.33 eV too low (21%), and its energies to free an H atom 0.48 eV too high (18%). Some of the measured barriers count from H₂ dissolved in the oxide, which could move that first error by 0.1 eV (6%) either way. Those are all in Si, SiGe, SiC or SiO₂, and no other material's, passivant's or step's energy was checked. On Al₂O₃ on Al₀.₂₅Ga₀.₇₅N(0001): The disorder of so small a cell leaves a built-in field of about 0.6 V/nm in the film, in HSE06, which shifts its levels with depth. The Al₂O₃ has partly ordered, following the crystal, with its O in five planes, so it is no true glass, though its band edges are taken as the glass's."}, {"for": ["H₂"], "about": "Plane-wave PAW DFT, with waves that fade out about a cutoff of 510 eV and end at 561, the one k-point (¼, ¼, ¼) and 0.01 eV of Gaussian smearing. A learned potential proposed each route, and r²SCAN and HSE06 each relaxed its ends and its elastic band, unless a member's note says otherwise. The other hybrids are single points on HSE06's path, and the other functionals on r²SCAN's. Each member has its own lowest route, so the partner atoms can differ, as well as what the series changes. A route has a start and an end. Each is this route's own local minimum, with the reactants or the products side by side, and their lowest form can lie well under it. A site alone was relaxed once from the clean stack's structure, with no search for lower forms. Against 10 measured activation energies of H₂'s reaction with dangling bonds and of the H's loss, with zero-point terms, HSE06 was 0.35 eV off on average (16% of their size). That missed our marks, but beat predicting no change between like cases. The others' mean misses were: HISS 0.36 eV (17%), r²SCAN 0.39 eV (18%). At the Si and Ge of a channel, its barriers counted from H₂ in the gas were on average 0.33 eV too low (21%), and its energies to free an H atom 0.48 eV too high (18%). Some of the measured barriers count from H₂ dissolved in the oxide, which could move that first error by 0.1 eV (6%) either way. Those are all in Si, SiGe, SiC or SiO₂, and no other material's, passivant's or step's energy was checked. On Al₂O₃ on Al₀.₂₅Ga₀.₇₅N(0001): The disorder of so small a cell leaves a built-in field of about 0.6 V/nm in the film, in HSE06, which shifts its levels with depth. The Al₂O₃ has partly ordered, following the crystal, with its O in five planes, so it is no true glass, though its band edges are taken as the glass's."}], "members": [{"member": "H that leaves", "note": "The step is H in the O vacancy → the vacancy + H on a nearby anion, in a cell of charge +1.", "HSE06": 0.74, "HISS": 0.8, "r²SCAN": 0.61}, {"member": "H₂", "note": "The step is the O vacancy + H₂ → 2 H on its cations. In HSE06 the program warned that an end may lie above its minimum, which would make the barrier from it too low. In HSE06 the path passes a well of at least 0.21 eV, so it is more than one step, and only one of its tops was climbed. In HSE06 the path dips at least 0.21 eV under its start on that side of the top, so the barrier from that dip is higher. In r²SCAN another route's end, with the products placed otherwise, lies 0.07 eV under this one's, so the barrier from there is that much higher.", "HSE06": 1.81, "HISS": 1.99, "r²SCAN": 2.09, "r²SCAN+rVV10": 2.06, "RPBE": 1.86}, {"member": "a proton that strips its H", "note": "The step is H in the O vacancy + H on a nearby anion → the vacancy + H₂, in a cell of charge +2. The two paths differ in whether Al231–O284 and Al283–O284 change, so some of the functionals' spread may come from that.", "HSE06": 0.32, "HISS": 0.43, "r²SCAN": 0.25}], "agreement": {"margin": 0.05, "all methods": {"on_each_member's_sign": {"agree": 3, "disagree": 0}, "on_each_pair's_order": {"agree": 3, "disagree": 0}}, "HISS against HSE06": {"on_each_member's_sign": {"agree": 3, "disagree": 0}, "on_each_pair's_order": {"agree": 3, "disagree": 0}, "mean_difference": 0.117, "mean_absolute_difference_as_percent_of_the_mean_size": 12.2, "mean_absolute_difference_in_changes_between_members_as_percent_of_their_mean_size": 8.1}, "r²SCAN against HSE06": {"on_each_member's_sign": {"agree": 3, "disagree": 0}, "on_each_pair's_order": {"agree": 3, "disagree": 0}, "mean_difference": 0.0267, "mean_absolute_difference_as_percent_of_the_mean_size": 16.7, "mean_absolute_difference_in_changes_between_members_as_percent_of_their_mean_size": 27.5}}}, {"quantity": "the reaction energy, in eV", "methods_and_checks": [{"for": ["H that leaves", "a proton that strips its H"], "about": "Plane-wave PAW DFT, with waves that fade out about a cutoff of 510 eV and end at 561, the one k-point (¼, ¼, ¼) and 0.01 eV of Gaussian smearing. A learned potential proposed each route, and r²SCAN and HSE06 each relaxed its ends and its elastic band, unless a member's note says otherwise. The other hybrids are single points on HSE06's path, and the other functionals on r²SCAN's. Each member has its own lowest route, so the partner atoms can differ, as well as what the series changes. A route has a start and an end. Each is this route's own local minimum, with the reactants or the products side by side, and their lowest form can lie well under it. Against 10 measured activation energies of H₂'s reaction with dangling bonds and of the H's loss, with zero-point terms, HSE06 was 0.35 eV off on average (16% of their size). That missed our marks, but beat predicting no change between like cases. The others' mean misses were: HISS 0.36 eV (17%), r²SCAN 0.39 eV (18%). At the Si and Ge of a channel, its barriers counted from H₂ in the gas were on average 0.33 eV too low (21%), and its energies to free an H atom 0.48 eV too high (18%). Some of the measured barriers count from H₂ dissolved in the oxide, which could move that first error by 0.1 eV (6%) either way. Those are all in Si, SiGe, SiC or SiO₂, and no other material's, passivant's or step's energy was checked. On Al₂O₃ on Al₀.₂₅Ga₀.₇₅N(0001): The disorder of so small a cell leaves a built-in field of about 0.6 V/nm in the film, in HSE06, which shifts its levels with depth. The Al₂O₃ has partly ordered, following the crystal, with its O in five planes, so it is no true glass, though its band edges are taken as the glass's."}, {"for": ["H₂"], "about": "Plane-wave PAW DFT, with waves that fade out about a cutoff of 510 eV and end at 561, the one k-point (¼, ¼, ¼) and 0.01 eV of Gaussian smearing. A learned potential proposed each route, and r²SCAN and HSE06 each relaxed its ends and its elastic band, unless a member's note says otherwise. The other hybrids are single points on HSE06's path, and the other functionals on r²SCAN's. Each member has its own lowest route, so the partner atoms can differ, as well as what the series changes. A route has a start and an end. Each is this route's own local minimum, with the reactants or the products side by side, and their lowest form can lie well under it. A site alone was relaxed once from the clean stack's structure, with no search for lower forms. Against 10 measured activation energies of H₂'s reaction with dangling bonds and of the H's loss, with zero-point terms, HSE06 was 0.35 eV off on average (16% of their size). That missed our marks, but beat predicting no change between like cases. The others' mean misses were: HISS 0.36 eV (17%), r²SCAN 0.39 eV (18%). At the Si and Ge of a channel, its barriers counted from H₂ in the gas were on average 0.33 eV too low (21%), and its energies to free an H atom 0.48 eV too high (18%). Some of the measured barriers count from H₂ dissolved in the oxide, which could move that first error by 0.1 eV (6%) either way. Those are all in Si, SiGe, SiC or SiO₂, and no other material's, passivant's or step's energy was checked. On Al₂O₃ on Al₀.₂₅Ga₀.₇₅N(0001): The disorder of so small a cell leaves a built-in field of about 0.6 V/nm in the film, in HSE06, which shifts its levels with depth. The Al₂O₃ has partly ordered, following the crystal, with its O in five planes, so it is no true glass, though its band edges are taken as the glass's."}], "members": [{"member": "H that leaves", "note": "The step is H in the O vacancy → the vacancy + H on a nearby anion, in a cell of charge +1.", "HSE06": 1.64, "HISS": 1.91, "r²SCAN": 1.83}, {"member": "H₂", "note": "The step is the O vacancy + H₂ → 2 H on its cations. In HSE06 the program warned that an end may lie above its minimum, which would make the barrier from it too low. In HSE06 the path passes a well of at least 0.21 eV, so it is more than one step, and only one of its tops was climbed. In HSE06 the path dips at least 0.21 eV under its start on that side of the top, so the barrier from that dip is higher. In r²SCAN another route's end, with the products placed otherwise, lies 0.07 eV under this one's, so the barrier from there is that much higher.", "HSE06": -1.29, "HISS": -1.49, "r²SCAN": -1.37, "r²SCAN+rVV10": -1.34, "RPBE": -1.08}, {"member": "a proton that strips its H", "note": "The step is H in the O vacancy + H on a nearby anion → the vacancy + H₂, in a cell of charge +2. The two paths differ in whether Al231–O284 and Al283–O284 change, so some of the functionals' spread may come from that.", "HSE06": 0.9, "HISS": 0.92, "r²SCAN": 0.79}], "agreement": {"margin": 0.05, "all methods": {"on_each_member's_sign": {"agree": 3, "disagree": 0}, "on_each_pair's_order": {"agree": 3, "disagree": 0}}, "HISS against HSE06": {"on_each_member's_sign": {"agree": 3, "disagree": 0}, "on_each_pair's_order": {"agree": 3, "disagree": 0}, "mean_difference": 0.03, "mean_absolute_difference_as_percent_of_the_mean_size": 12.8, "mean_absolute_difference_in_changes_between_members_as_percent_of_their_mean_size": 16.0}, "r²SCAN against HSE06": {"on_each_member's_sign": {"agree": 3, "disagree": 0}, "on_each_pair's_order": {"agree": 3, "disagree": 0}, "mean_difference": 0.0, "mean_absolute_difference_as_percent_of_the_mean_size": 9.9, "mean_absolute_difference_in_changes_between_members_as_percent_of_their_mean_size": 10.2}}}]}